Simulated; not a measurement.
{"formula": "Ca3Ga2Bi4", "space_group": "C2/c", "property": "relaxed structure and formation energy", "method": {"name": "r²SCAN+rVV10", "program": "our DFT code"}, "notes": ["A learned potential took the relaxation's first steps, and DFT finished it. No distortion of lower symmetry was looked for, except any that an order of spins or orbitals brings, so the crystal may be unstable against one.", "The hull is built from a list of measured and predicted phases of these elements, in the same method. Most of those were relaxed by a learned potential and then loosely by DFT, which in a few left the potential's cell as it was.", "Without spin–orbit coupling, which lowers free atoms of Tl, Pb, Bi and Po, the cohesive energy is too high.", "A label such as Ca1 counts that element's sites, in the structure's order.", "The formation energy is relative to fcc Ca, α-Ga and rhombohedral Bi.", "Our list of phases has no other structure of this formula, so none was compared."], "caution": "Some of these results are doubtful; see the notes after them.", "structure": {"cell": {"a": 14.027, "b": 11.134, "c": 7.179, "beta": 93.39}, "sites": [["Ca", "4e", 0, 0.1049, 0.25], ["Ca", "8f", 0.127, 0.3817, 0.011], ["Ga", "8f", 0.2059, 0.1145, 0.585], ["Bi", "8f", 0.1078, 0.3289, 0.4948], ["Bi", "8f", 0.1446, 0.0982, 0.9354]], "relaxed_in": "r²SCAN+rVV10", "before_relaxation": {"source": "a guess, made by putting other elements into another crystal's structure, and relaxing or resizing it with learned potentials", "space_group": "C2/c", "cell": {"a": 14.134, "b": 11.182, "c": 7.263, "beta": 93.45}, "sites": [["Ca", "4e", 0, 0.1041, 0.25], ["Ca", "8f", 0.1272, 0.379, 0.0037], ["Ga", "8f", 0.2049, 0.1188, 0.5924], ["Bi", "8f", 0.1083, 0.33, 0.4838], ["Bi", "8f", 0.1461, 0.0948, 0.9399]]}}, "values": {"formation_energy_eV_per_atom": -0.587, "energy_above_hull_meV_per_atom": 68, "cohesive_energy_eV_per_atom": 3.13, "band_gap_eV": 0.0, "states_at_fermi_level_per_eV_per_atom": 0.03, "unenhanced_sommerfeld_coefficient_mJ_per_K2_per_mol_of_atoms": 0.07, "density_g_per_cm3": 6.5, "volume_Å3_per_atom": 31.09, "magnetic_order": "none", "formation_energy_with_spin_orbit_eV_per_atom": -0.568, "band_gap_with_spin_orbit_eV": 0.0, "states_at_fermi_level_with_spin_orbit_per_eV_per_atom": 0.09, "dimensions_of_bonding": 3, "is_polar": false, "nearest_neighbours_Å": {"Ga–Bi": 2.71, "Ca–Bi": 3.12}, "neighbours": {"Ca1": "6 Bi (2 at 3.12, 2 at 3.27 and 2 at 3.36 Å) and 2 Ga at 3.65 Å", "Ca2": "6 Bi at 3.21 to 3.75 Å and 2 Ga at 3.59 and 3.62 Å", "Ga": "4 Bi at 2.71 to 2.81 Å, 1 Ga at 3.51 Å and 3 Ca (1 at 3.59, 1 at 3.62 and 1 at 3.65 Å)", "Bi1": "2 Ga at 2.78 and 2.81 Å (78° apart) and 5 Ca at 3.24 to 3.75 Å", "Bi2": "2 Ga at 2.71 and 2.72 Å (108° apart) and 4 Ca (1 at 3.12, 2 at 3.21 and 1 at 3.27 Å)"}, "shortest_distances_of_other_pairs_Å": {"Ca–Ca": 4.0}, "lowest_mixture_of_other_formulas": [{"formula": "Ca5Ga2Bi6", "space_group": "Pbam", "share_of_atoms": 0.802, "formation_energy_eV_per_atom": -0.751, "structure_is_by_analogy": true}, {"formula": "CaGa4", "space_group": "I4/mmm", "share_of_atoms": 0.123, "formation_energy_eV_per_atom": -0.43, "structure_is_from": "the Materials Project"}, {"formula": "Bi", "share_of_atoms": 0.074}], "energy_above_that_mixture_meV_per_atom": 68}, "notes_on_the_results": {"notes": ["The values with spin–orbit coupling rest on a further run, with no atom moved. All the others leave it out. In our tests on six compounds, our DFT code and VASP differed by 0.01 eV per atom on average in the coupling's effect on the formation energy. The coupling's change in the states at the Fermi level is only rough, above all near a band's edge, since its tetrahedra aren't corrected for the bands' curvature.", "The states at the Fermi level are averaged over about 0.1 eV. Its bands overlap so little that this average may be what gives it most of them, so they and the Sommerfeld coefficient are only rough.", "The relaxed crystal is itself among the listed phases, one built by analogy with a form of Ca₃Ga₂P₄.", "No moments survive from a start with parallel spins.", "Any gap is under 0.05 eV, as the valence and conduction bands touch or nearly do.", "With spin–orbit coupling any gap is at most 0.02 eV.", "Its bands, in r²SCAN+rVV10, touch or overlap only slightly, and that functional can close a real gap."], "on_the_method": {"known_error": "On compounds with a large volume per atom in our tests, it missed measured formation enthalpies by 0.06 eV per atom and volumes by 1.7% on average. Its competing phases and elements may have used any of our builds. Put on one zero, their energies agreed within 0.13 meV per atom in nine of ten, but about one magnetic run in fifty ended in another state."}}, "run_times": {"relaxation_and_ground_state": ["The learned potential PET-MAD, first guess at the structure, which DFT may not use (18 atoms): 9 s on 4 vCPUs (AMD EPYC).", "Our DFT code, r²SCAN+rVV10 single point, 3 runs (18 atoms): from 16 s (16 k-points, spin-polarised) to 26 s (80 k-points) on 16 vCPUs (Intel Xeon), summing to 58 s.", "Our DFT code, r²SCAN+rVV10 single point (18 atoms, 24 k-points, light settings): 23 s on 4 vCPUs (Intel Xeon).", "Our DFT code, r²SCAN+rVV10 relaxation (18 atoms, 32 k-points, 6 steps): 22 s on 16 vCPUs (Intel Xeon).", "Our DFT code, r²SCAN+rVV10 single point with band energies, 4 runs (18 atoms, 48 k-points): from 14 s (bands at 12 k-points) to 41 s (bands at 92 k-points) on 16 vCPUs (Intel Xeon), summing to 2.0 min.", "Our DFT code, r²SCAN+rVV10 single point with density of states (18 atoms, 36 k-points, 288-point k-mesh for the density of states): 82 s on 16 vCPUs (Intel Xeon).", "Our DFT code, r²SCAN+rVV10+SOC single point with density of states (18 atoms, 36 k-points, 288-point k-mesh for the density of states): 17 min on 16 vCPUs (Intel Xeon).", "Our DFT code, r²SCAN+rVV10+SOC single point with band energies (18 atoms, 36 k-points, bands at 14 k-points): 59 s on 16 vCPUs (Intel Xeon).", "Together these used 6.0 vCPU-hours."]}}